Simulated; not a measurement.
{"formula": "Cu2HgIn2S5", "space_group": "Cm", "property": "lattice thermal conductivity", "of": {"temperature_K": 300}, "method": {"name": "the phonons' Boltzmann equation with three-phonon, four-phonon and isotope scattering but none by electrons, and wave-like tunnelling between branches, on forces from r²SCAN", "program": "The DFT code, phono3py 4.13 and FourPhonon 1.3, with our own scripts for the force constants", "known_error": "In our test of r²SCAN near 300 K on 44 crystals that are bonded in three dimensions, it lay typically 13% above single crystals' measured values and 50% above polycrystals', and one in ten was off by a factor of 2. None of those was a metal or a magnet, or held hydrogen."}, "notes": ["The crystal is taken as perfectly ordered, and any mixing of its elements on one kind of site, as in a solid solution, would usually lower the conductivity, and greatly if their masses differ widely.", "The conductivity is a mean over directions, for the perfect lattice as it is at 0 K, whether or not that survives to this temperature.", "The force constants were fitted to the forces in 142 randomly displaced supercells, without the long-range forces of Born charges, which need a gap.", "In r²SCAN the crystal has no gap, or one of under 0.1 eV. Heat that electrons carry, which is most of a good metal's, is left out, and so is their scattering of phonons. In our test, InAs, InSb and black phosphorus, whose calculated gaps are under 0.1 eV, came within 13% of their measured conductivities. Cu, TiC and θ-TaN came within 15% of the lattice's part in published calculations that have that scattering, but W was 4 times as high. Al was about 2 to 3.5 times as high as published even without it. TiN, HfN, TaC and NbC, which were checked for their high values, were 4 to 9 times as high as published lattice parts.", "The strongest bonds set the cubic forces' share, which says little of a loosely held atom.", "The carriers' medians are weighted by the heat that each mode carries, and that of the free path needn't be the product of the other two. These medians follow whichever modes still carry the heat, so more scattering can raise them.", "The carriers' speed along a direction is only its part that way, and the figures that name no direction are of the mean.", "Branches are counted from the lowest at each wavevector.", "The phonons' mesh has 990 wavevectors, and a listed mode's share of the heat is that of all its equivalent wavevectors together. The modes nearest Γ also stand for the longer waves that the mesh misses, so their shares, and those of the lowest frequencies, depend on the mesh. The four-phonon rates are sampled at random, so the lifetime and share of a mode that is scattered mostly that way can be far off.", "Tunnelling between branches is in the conductivity, and is left out of the shares of the heat and of the medians.", "The grains' walls are taken to scatter every phonon. The values by axis within one grain have the bulk crystal's tunnelling.", "An element's sites are numbered in the order in which the structure lists them.", "The heat capacity and the diffusivity too are the vibrations' alone.", "The supercells' electrons are smeared by 0.2 eV, which weakens any anomaly that comes from the Fermi surface.", "Wavevectors q are in the reciprocal axes of the conventional cell.", "The values leave out spin–orbit coupling.", "The remaining notes are on the crystal's structure and ground state.", "r²SCAN puts Cu's and Ag's filled d levels too high, so such a compound's gap is typically 0.6 to 1.1 eV too narrow, and can close."], "values": {"conductivity_W_per_m_K": 1.5, "conductivity_by_axis_W_per_m_K": {"a": 1.1, "b": 2.2, "c": 1.1}, "isotopically_pure_conductivity_W_per_m_K": 1.5, "conductivity_in_100_nm_grains_W_per_m_K": 1.1, "conductivity_by_axis_within_one_100_nm_grain_W_per_m_K": {"a": 0.7, "b": 1.8, "c": 0.8}, "frequency_below_which_heat_is_carried_in_100_nm_grains_cm-1": {"50%": 56, "90%": 104}, "percent_of_heat_by_the_lowest_three_branches_in_100_nm_grains": 31, "lattice_thermal_diffusivity_mm2_per_s": 0.87, "isochoric_heat_capacity_MJ_per_m3_K": 1.73, "heat_carriers": {"median_free_path_nm": 14, "median_speed_km_per_s": 1.7, "median_lifetime_ps": 9.4, "percent_of_heat_capacity_that_carries_half_the_heat": 1.2}, "heat_carriers_along_the_best_direction": {"median_speed_km_per_s": 1.3, "median_lifetime_ps": 6.4, "percent_of_heat_capacity_that_carries_half_the_heat": 1.6}, "heat_carriers_along_the_worst_direction": {"median_speed_km_per_s": 1.6, "median_lifetime_ps": 23, "percent_of_heat_capacity_that_carries_half_the_heat": 0.13}, "frequency_below_which_heat_is_carried_cm-1": {"50%": 40, "90%": 97}, "percent_of_heat_by_frequency_cm-1": {"0 to 20": 28, "20 to 40": 21, "40 to 60": 15, "60 to 80": 16, "80 to 100": 11, "100 to 120": 4, "over 120": 4}, "percent_of_heat_by_branch": {"1": 16, "2": 23, "3": 6, "4": 12, "5": 6, "6": 5, "7 to 30": 31}, "modes_that_carry_the_most_heat": [{"branch": 2, "at": "q = (1/3, 0, 0)", "equivalent_wavevectors": 2, "frequency_cm-1": 14, "speed_km_per_s": 2.4, "lifetime_ps": 190, "percent_of_heat": 5.4}, {"branch": 2, "at": "q = (0, 1/15, 0)", "equivalent_wavevectors": 2, "frequency_cm-1": 13, "speed_km_per_s": 2.3, "lifetime_ps": 110, "percent_of_heat": 3.0}, {"branch": 1, "at": "q = (0, 0, 1/11)", "equivalent_wavevectors": 2, "frequency_cm-1": 12, "speed_km_per_s": 2.4, "lifetime_ps": 86, "percent_of_heat": 2.5}, {"branch": 2, "at": "q = (1/3, 1/15, 0)", "equivalent_wavevectors": 4, "frequency_cm-1": 19, "speed_km_per_s": 2.1, "lifetime_ps": 58, "percent_of_heat": 2.2}, {"branch": 3, "at": "q = (0, 0, 1/11)", "equivalent_wavevectors": 2, "frequency_cm-1": 23, "speed_km_per_s": 4.1, "lifetime_ps": 22, "percent_of_heat": 1.9}, {"branch": 1, "at": "q = (0, 1/15, 1/11)", "equivalent_wavevectors": 4, "frequency_cm-1": 12, "speed_km_per_s": 1.5, "lifetime_ps": 85, "percent_of_heat": 1.6}, {"branch": 4, "at": "q = (1/3, 0, −1/11)", "equivalent_wavevectors": 2, "frequency_cm-1": 29, "speed_km_per_s": 3.6, "lifetime_ps": 24, "percent_of_heat": 1.6}, {"branch": 1, "at": "q = (1/3, 1/15, −1/11)", "equivalent_wavevectors": 4, "frequency_cm-1": 13, "speed_km_per_s": 1.5, "lifetime_ps": 80, "percent_of_heat": 1.5}], "heat_capacity_weighted_anharmonic_linewidth_percent_of_frequency": 3.5, "cubic_forces_at_classical_thermal_displacements_percent_of_harmonic": 23, "four_phonon_percent_of_heat_carrying_phonons_scattering": 31, "tunnelling_percent_of_conductivity": 8}, "structure": {"cell": {"a": 20.693, "b": 3.966, "c": 5.594, "beta": 105.4}, "sites": [["Cu", "2a", 0, 0, 0], ["Cu", "2a", 0.1904, 0, 0.1943], ["Hg", "2a", 0.4031, 0, 0.4162], ["In", "2a", 0.5949, 0, 0.6054], ["In", "2a", 0.7924, 0, 0.8068], ["S", "2a", 0.0946, 0, 0.3321], ["S", "2a", 0.2857, 0, 0.526], ["S", "2a", 0.4997, 0, 0.7936], ["S", "2a", 0.6939, 0, 0.9818], ["S", "2a", 0.9012, 0, 0.1216]], "relaxed_in": "r²SCAN", "starting_structure": "a calculated one, made by putting other elements into a structure from the Materials Project or the Crystallography Open Database and relaxing it with the learned potential PET-OMat"}, "ground_state": {"method": "r²SCAN", "program": "dft", "energy_above_hull_meV_per_atom": 13, "magnetic_order": "none"}, "notes_on_the_results": {"notes": ["The conductivity would be 66% higher without four-phonon scattering, and 2% lower in the relaxation-time approximation. The rise without four-phonon scattering is more than those collisions' share suggests, partly since it rests on modes with little other scattering, which are sampled coarsely.", "Our own correction for the longest sound waves, which phono3py's mesh samples poorly, gives 12% of the conductivity.", "Tunnelling isn't calculated again for the mean values without four-phonon scattering, with one isotope of each element and in grains, but is held at 0.12 W/(m K).", "By the fitted force constants, the lowest optical mode at Γ is 27 cm⁻¹, moving the atoms mostly along b, with 65% of its kinetic energy on Hg, 14% on In (11% on In1), 10% on S and 10% on Cu; and the lowest mode of the waves that double the cell, at the zone-boundary point q = (1, 0, 0), is 19 cm⁻¹, moving the atoms mostly along b, with 80% of its kinetic energy on Hg. Under 40 cm⁻¹ the fit can be off by tens of cm⁻¹, and can hide a weak instability.", "A separate calculation of its harmonic spectrum, by frozen waves, found no imaginary mode at its own wavevectors."]}, "run_times": {"this_property": ["Drawing of randomly displaced supercells: 1 s on 4 vCPUs (Intel Xeon).", "r²SCAN single point, 146 runs: from 13 s (30 atoms, 20 k-points) to 78 s (50 atoms, 48 k-points) on 16 vCPUs, summing to 72 min.", "phono3py and FourPhonon, phonon Boltzmann transport with three-phonon scattering and randomly sampled four-phonon processes, after a fit of force constants to given forces (10 atoms, 990 three-phonon q-points): 5.7 min on 16 vCPUs (Intel Xeon).", "Together these used 21 vCPU-hours."]}}